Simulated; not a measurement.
{"formula": "La8IrSn2", "space_group": "C2/m", "property": "Bader charges", "method": {"name": "r²SCAN, with Bader's analysis of the density", "program": "our DFT code", "known_error": "In our tests on over 100 crystals, our DFT code's and VASP's mean charges of an element differed by 0.01 e in the median, and by about 0.3 e at most, in perchlorates, where our DFT code's match a calculation with all the electrons."}, "notes": ["Sites are numbered by element in the order of the structure's list, and are given only where an element's atoms differ by 0.05 e or more.", "A Bader charge is not an oxidation state: in a salt it's usually smaller, and in an alloy it also counts how the atoms share the space.", "Our own script averages the atoms' charges, and gives any maximum of the density on a bond between two like atoms of a non-metal or metalloid to those atoms.", "Electrons between the atoms, as in an electride, count as an atom's unless the density has a maximum there.", "The values leave out spin–orbit coupling."], "caution": "The crystal's structure or ground state is in some doubt; see the notes after the results.", "values": {"mean_charges_e": {"La": 0.79, "Ir": -2.47, "Sn": -1.91}, "charges_of_unlike_sites_e": {"La1": 0.68, "La2": 0.91, "La3": 0.77, "La4": 0.78}, "mean_basin_volumes_Å3": {"La": 29.3, "Ir": 35.2, "Sn": 41.6}}, "structure": {"cell": {"a": 19.675, "b": 5.465, "c": 6.977, "beta": 109.71}, "sites": [["La", "4i", 0.0873, 0, 0.7492], ["La", "4i", 0.1466, 0, 0.3235], ["La", "4i", 0.2795, 0, 0.8564], ["La", "4i", 0.4916, 0, 0.7721], ["Ir", "2a", 0, 0, 0], ["Sn", "4i", 0.3298, 0, 0.3712]], "relaxed_in": "r²SCAN", "starting_structure": "a calculated one from the Alexandria database"}, "ground_state": {"method": "r²SCAN", "program": "our DFT code", "energy_above_hull_meV_per_atom": 64, "magnetic_order": "ferromagnetic", "kind_of_order_is_decided_in_this_method": false}, "notes_on_the_results": {"notes": ["The remaining notes are on the crystal's structure and ground state.", "The magnetic order is undecided, since the lowest states are too close to rank with confidence. DFT often gives a metal weak moments that the real one lacks, so this one's may not be real."]}, "run_times": {"this_property": ["Our DFT code, r²SCAN single point with Bader charges (11 atoms, 243 k-points, spin-polarised): 68 s on 16 vCPUs (AMD EPYC)."]}}